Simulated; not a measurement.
{"formula": "KGaI2", "space_group": "Cm", "property": "orbital make-up of the electronic states", "method": {"name": "r²SCAN+rVV10, with Löwdin's projections of the states", "program": "our DFT code", "known_error": "In our tests on 61 crystals, our DFT code and VASP agreed within 0.05 eV on a centre and 1 point on a share nine times in ten, but another choice of orbitals often changes a share by 10 to 60% of itself, and typically moves a centre by 0.1 eV, or by 0.3 for an early metal's d and 0.7 for a metal's p."}, "notes": ["Our DFT code projects the states on free atoms' orbitals, made orthogonal by Löwdin's method, and our own script averages over energy, so counts and shares are approximate.", "A shell's centre is the mean energy of the middle 80% of its filled states, over all its element's atoms, and its marks are the means around their 10% and 90% points. Its count includes its share of the bonds, so a formally empty shell has one too.", "Energies are from the valence-band top, and states are counted down to −17 eV. A shell may have gaps between its marks, so its centre is a mean and needn't be a level. Weight in a distant band can pull a mark far out, and the centre too.", "The shares of the highest filled and the lowest empty state are means over any states that are degenerate with them. Those within 0.3 eV can differ, since a flatter band nearby can outweigh that state.", "The rest of the states lies in shells that aren't named, such as most elements' outer s, or in no orbital, as between the atoms. Most metals' empty p shells aren't projected on, so their neighbours' counts and shares take in part of that weight.", "These states are calculated without spin–orbit coupling, which would split I 5p.", "The remaining notes are on the crystal's structure and ground state.", "The gap of a halide in r²SCAN+rVV10 is typically 25 to 35% too narrow, by our tests."], "values": {"filled_shells": {"K 3p": {"electrons_per_atom": 6.0, "centre_eV": -13.58, "lower_mark_eV": -13.7, "upper_mark_eV": -13.3}, "Ga 4s": {"electrons_per_atom": 1.9, "centre_eV": -3.83, "lower_mark_eV": -5.2, "upper_mark_eV": -0.6}, "Ga 4p": {"electrons_per_atom": 1.1, "centre_eV": null, "lower_mark_eV": null, "upper_mark_eV": -1.1}, "I 5p": {"electrons_per_atom": 5.4, "centre_eV": -2.11, "lower_mark_eV": -3.4, "upper_mark_eV": -1.2}}, "shares_within_0.3_eV_of_the_valence_band_top_percent": {"I 5p": 55, "Ga 4s": 37, "Ga 4p": 6, "the rest": 1}, "shares_within_0.3_eV_of_the_conduction_band_bottom_percent": {"Ga 4p": 82, "I 5p": 3, "Ga 4s": 1, "the rest": 14}, "shares_of_the_highest_filled_state_percent": {"I 5p": 56, "Ga 4s": 40, "Ga 4p": 3, "the rest": 1}, "shares_of_the_lowest_empty_state_percent": {"Ga 4p": 84, "I 5p": 1, "the rest": 15}}, "structure": {"cell": {"a": 6.786, "b": 6.767, "c": 6.822, "beta": 86.66}, "sites": [["K", "2a", 0, 0, 0], ["Ga", "2a", 0.5216, 0, 0.4959], ["I", "2a", 0.0532, 0, 0.4954], ["I", "2a", 0.5042, 0, 0.9453]], "relaxed_in": "r²SCAN+rVV10", "starting_structure": "a calculated one from the Alexandria database"}, "ground_state": {"method": "r²SCAN+rVV10", "program": "our DFT code", "energy_above_hull_meV_per_atom": 109, "magnetic_order": "none"}, "notes_on_the_results": {"notes": ["Part of Ga 4p lies far down, among the s bands, which pull its lower mark down to −12.0 eV, and can pull its centre too, which comes out at −3.38 eV, so neither is given as a value.", "The highest energy at which K 3p holds most of the states is −13.50 eV, and the next band begins 0.90 eV above that."]}, "run_times": {"this_property": ["Our DFT code, r²SCAN+rVV10 single point with density of states (4 atoms, 144 k-points, 1,152-point k-mesh for the density of states): 23 s on 16 vCPUs (Intel Xeon)."]}}